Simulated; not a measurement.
{"formula": "CoNi3", "space_group": "P4/mmm", "property": "magnetic ground state among collinear orders", "method": {"name": "r²SCAN", "program": "dft", "known_error": "On metals of V to Ni other than oxides and halides in our tests, it told rightly whether a magnet has a net moment or is an antiferromagnet in 82 of 96, made strong magnets' net moments 14% too large on average, and gave moments to 13 of 22 that have no magnetic order. Its competing phases and elements may have used any of our builds. Put on one zero, their energies agreed within 0.13 meV per atom in nine of ten, but about one magnetic run in fifty ended in another state."}, "notes": ["The moments are spins alone, and a site's is that within a sphere whose radius is about 0.4 of its atom's shortest bond.", "A label such as Ni1 counts that element's sites, in the structure's order.", "Moments that are too large can reverse the polarisation's sign, as they do in iron.", "r²SCAN puts the magnetic metals Cr, Fe and Co too low in energy beside many of their compounds, so one that has been made can seem unstable, most of all where that element is among its competing phases.", "In our tests r²SCAN made most magnetic metals' net moments too large, a few by over half. A weak moment can be several times too large, and even a large one may not be real."], "caution": "Some of these results are doubtful; see the notes after them.", "values": {"magnetic_order": "ferromagnetic", "kind_of_order_is_decided_in_this_method": true, "net_moment_μB_per_formula_unit": 3.99, "magnetisation_T": 1.1, "site_moments_μB": {"Co": 1.99, "Ni1": 0.76, "Ni2": 0.79}, "spin_polarisation_at_fermi_level_percent": -75, "list_of_orders": [{"order": "parallel spins", "energy_meV_per_magnetic_atom": 0}, {"order": "spins opposed in half of the Co–Co pairs at 2.45 Å, half of the Co–Ni2 pairs at 2.47 Å and all of the Co–Co pairs at 7.04 Å (0.2 μB on only 2/3 of the Ni)", "energy_meV_per_magnetic_atom": 141}, {"order": "spins opposed in half of the Co–Co pairs at 2.45 Å and none at 7.04 Å (0.2 μB on only 1/3 of the Ni)", "energy_meV_per_magnetic_atom": 142}, {"order": "spins opposed in all of the Co–Co pairs at 2.45 Å and none at 7.04 Å (no moment on Ni)", "energy_meV_per_magnetic_atom": 168}]}, "measured": ["Measured on Ni3Co (Fm-3m): ordered moment 1.9 μB (for Co, neutron diffraction).", "Measured on CoNi3 (alloy, Fm-3m): ordered moment 1.9 μB (for Co, neutron diffuse scattering).", "Measured on CoNi3 (alloy, Fm-3m): saturation moment per atom 0.9625 μB (magnetic induction).", "Measured on Ni3Co (Fm-3m): saturation moment per atom 0.9 μB (extrapolated to 0 K and infinite field, magnetic induction).", "Measured on Co0.25Ni0.75 (alloy, fcc, Fm-3m): saturation moment per atom 0.876 μB (298 K).", "Measured on Co0.25Ni0.75 (alloy, Fm-3m): saturation moment per atom 0.89 μB."], "structure": {"cell": {"a": 2.447, "c": 7.044}, "sites": [["Co", "1a", 0, 0, 0], ["Ni", "1b", 0, 0, 0.5], ["Ni", "2h", 0.5, 0.5, 0.2503]], "relaxed_in": "r²SCAN", "starting_structure": "a calculated one from the Alexandria database"}, "ground_state": {"method": "r²SCAN", "program": "dft", "energy_above_hull_meV_per_atom": 11}, "notes_on_the_results": {"notes": ["By their coarse meshes of k-points, the list's energies can be several meV off.", "The polarisation is averaged over about 0.1 eV, and is negative since it favours the minority spin.", "This is the lowest state found from 18 collinear starts. The list's distances and energies, per Co or Ni atom, are from rougher runs with fewer k-points, on the structure relaxed from parallel spins. With the two compared states relaxed and with the full k-points, the best other state (spins opposed in all of the Co–Co pairs at 2.45 Å, half of Co–Ni2 at 2.47 Å and all of Co–Co at 7.04 Å) lies 137 meV per Co or Ni atom higher. The list leaves out further states, from +168 up."]}}